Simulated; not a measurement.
{"formula": "Ba2YF7", "space_group": "P2_1/c", "property": "phonon spectrum", "method": {"name": "harmonic phonons by finite displacements in r²SCAN", "program": "The DFT code for the forces and phonopy 4.13 for the interpolation, with our own scripts for the force constants and sums", "known_error": "In our tests of r²SCAN on insulators without moments, the highest optical frequency at Γ, without any longitudinal shift, was typically 1.3% from the measured one (91 crystals) and the entropy at 298 K 1.2% (62), with nine in ten within about 6 and 4%, but one soft polar mode was 30% too low."}, "notes": ["The force constants are from frozen waves at 8 distinct wavevectors, on a superlattice that is at least 11 Å across.", "The LO–TO splitting is from Born charges and ε∞ found by perturbation theory with r²SCAN.", "The optical frequencies at Γ are without the shift of the longitudinal modes.", "The sums over the modes are given whether or not the crystal survives to each temperature, and leave out anharmonicity and thermal expansion.", "An instability between the calculated wavevectors could be missed, as could a weak one to a uniform strain.", "The Debye temperature is that of a Debye spectrum with the same mean frequency, and can lie far from the usual one, which rests on the sound waves.", "The dispersion's lines are in the reciprocal axes of the conventional cell, and run from Γ up to the wave that doubles the primitive cell. A point with * is interpolated, which is least sure for the lowest branches, and can make a real mode imaginary. At ζ = 0 the longitudinal modes have their shift for that direction. Only the lowest and the highest modes are listed, and … stands for the rest.", "Wavevectors q are in the reciprocal axes of the conventional cell.", "The remaining notes are on the crystal's structure and ground state.", "The gap of a halide in r²SCAN is typically 25 to 35% too narrow, by our tests."], "caution": "The crystal's structure or ground state is in some doubt; see the notes after the results.", "values": {"has_imaginary_modes": false, "highest_frequency_cm-1": 454, "optical_frequencies_at_gamma_cm-1": [53, 56, 63, 63, 66, 69, 72, 80, 82, 84, 86, 87, 89, 90, 91, 92, 93, 95, 99, 101, 107, 108, 110, 113, 117, 121, 123, 124, 127, 132, 132, 133, 138, 142, 145, 146, 146, 150, 152, 154, 155, 158, 158, 160, 163, 166, 167, 170, 173, 175, 175, 178, 184, 186, 188, 188, 197, 197, 207, 213, 220, 221, 231, 236, 236, 237, 240, 241, 243, 243, 244, 244, 244, 250, 255, 258, 266, 267, 270, 278, 284, 287, 288, 289, 298, 298, 300, 304, 308, 308, 309, 314, 317, 320, 322, 322, 323, 329, 338, 340, 344, 344, 346, 348, 352, 357, 359, 359, 361, 379, 388, 411, 430, 435, 436, 436, 441], "highest_longitudinal_frequency_at_gamma_cm-1": 454, "frequencies_at_zone_boundary_cm-1": {"q = (0, 1/2, 0)": [30, 30, 33, 33, 58, 58, 70, 70, 76, 76, 77, 77, 81, 81, 84, 84, 89, 89, 94, 94, 98, 98, 104, 104, 111, 111, 114, 114, 122, 122, 125, 125, 131, 131, 140, 140, 144, 144, 147, 147, 151, 151, 156, 156, 158, 158, 163, 163, 170, 170, 172, 172, 175, 175, 185, 185, 189, 189, 193, 193, 205, 205, 215, 215, 228, 228, 236, 236, 241, 241, 243, 243, 245, 245, 245, 245, 252, 252, 263, 263, 269, 269, 283, 283, 291, 291, 294, 294, 300, 300, 305, 305, 308, 308, 318, 318, 321, 321, 324, 324, 332, 332, 339, 339, 349, 349, 356, 356, 357, 357, 372, 372, 394, 394, 433, 433, 435, 435, 448, 448], "q = (1/2, 0, 1/2)": [39, 39, 52, 52, 69, 69, 71, 71, 73, 73, 75, 75, 80, 80, 83, 83, 86, 86, 95, 95, 103, 103, 104, 104, 109, 109, 114, 114, 116, 116, 124, 124, 131, 131, 134, 134, 150, 150, 151, 151, 154, 154, 156, 156, 160, 160, 165, 165, 169, 169, 171, 171, 177, 177, 187, 187, 195, 195, 199, 199, 207, 207, 227, 227, 232, 232, 240, 240, 244, 244, 247, 247, 255, 255, 258, 258, 260, 260, 277, 277, 278, 278, 280, 280, 287, 287, 292, 292, 298, 298, 303, 303, 311, 311, 313, 313, 318, 318, 319, 319, 324, 324, 328, 328, 336, 336, 351, 351, 371, 371, 386, 386, 392, 392, 402, 402, 437, 437, 437, 437], "q = (1/2, 1/2, 1/2)": [40, 40, 49, 49, 65, 65, 68, 68, 76, 76, 78, 78, 82, 82, 89, 89, 95, 95, 96, 96, 99, 99, 101, 101, 107, 107, 113, 113, 118, 118, 120, 120, 132, 132, 135, 135, 150, 150, 152, 152, 154, 154, 156, 156, 159, 159, 165, 165, 169, 169, 171, 171, 178, 178, 186, 186, 197, 197, 198, 198, 207, 207, 224, 224, 237, 237, 239, 239, 242, 242, 246, 246, 255, 255, 258, 258, 264, 264, 270, 270, 279, 279, 280, 280, 292, 292, 294, 294, 298, 298, 300, 300, 311, 311, 312, 312, 319, 319, 320, 320, 324, 324, 329, 329, 342, 342, 348, 348, 369, 369, 374, 374, 398, 398, 406, 406, 437, 437, 438, 438], "q = (1/2, 0, 0)": [41, 42, 43, 57, 66, 68, 68, 69, 71, 71, 73, 76, 79, 80, 82, 85, 86, 86, 87, 88, 91, 94, 103, 103, 107, 110, 110, 113, 118, 121, 121, 127, 134, 134, 140, 140, 145, 148, 148, 150, 156, 156, 156, 157, 159, 161, 163, 168, 168, 173, 174, 176, 179, 181, 183, 189, 193, 200, 201, 201, 203, 210, 216, 220, 225, 234, 239, 241, 244, 245, 246, 249, 252, 255, 262, 264, 265, 267, 268, 272, 276, 282, 283, 287, 288, 295, 296, 296, 299, 304, 304, 307, 308, 310, 314, 316, 317, 318, 319, 320, 321, 327, 331, 332, 341, 344, 346, 354, 362, 368, 371, 376, 379, 381, 402, 420, 434, 436, 437, 438], "q = (0, 0, 1/2)": [42, 42, 49, 49, 65, 65, 68, 68, 70, 70, 78, 78, 80, 80, 83, 83, 92, 92, 96, 96, 103, 103, 104, 104, 111, 111, 113, 113, 119, 119, 125, 125, 135, 135, 139, 139, 142, 142, 148, 148, 153, 153, 153, 153, 157, 157, 163, 163, 168, 168, 171, 171, 174, 174, 183, 183, 185, 185, 186, 186, 204, 204, 223, 223, 227, 227, 232, 232, 239, 239, 243, 243, 244, 244, 248, 248, 254, 254, 263, 263, 271, 271, 278, 278, 292, 292, 295, 295, 301, 301, 305, 305, 312, 312, 314, 314, 325, 325, 328, 328, 331, 331, 333, 333, 344, 344, 350, 350, 360, 360, 363, 363, 411, 411, 435, 435, 437, 437, 444, 444], "q = (1/2, 1/2, 0)": [42, 42, 51, 51, 61, 61, 68, 68, 71, 71, 78, 78, 80, 80, 83, 83, 85, 85, 94, 94, 96, 96, 102, 102, 105, 105, 114, 114, 118, 118, 123, 123, 132, 132, 137, 137, 144, 144, 152, 152, 154, 154, 158, 158, 163, 163, 165, 165, 173, 173, 173, 173, 178, 178, 188, 188, 196, 196, 202, 202, 207, 207, 216, 216, 232, 232, 240, 240, 243, 243, 248, 248, 253, 253, 261, 261, 267, 267, 272, 272, 277, 277, 286, 286, 291, 291, 296, 296, 301, 301, 308, 308, 312, 312, 316, 316, 316, 316, 322, 322, 324, 324, 334, 334, 342, 342, 352, 352, 354, 354, 366, 366, 384, 384, 415, 415, 436, 436, 438, 438], "q = (0, 1/2, 1/2)": [51, 51, 56, 56, 56, 56, 60, 60, 71, 71, 82, 82, 83, 83, 88, 88, 90, 90, 97, 97, 100, 100, 107, 107, 108, 108, 113, 113, 115, 115, 124, 124, 131, 131, 140, 140, 144, 144, 147, 147, 153, 153, 153, 153, 161, 161, 162, 162, 169, 169, 172, 172, 177, 177, 181, 181, 185, 185, 186, 186, 205, 205, 222, 222, 229, 229, 230, 230, 240, 240, 242, 242, 244, 244, 248, 248, 256, 256, 258, 258, 273, 273, 280, 280, 295, 295, 295, 295, 300, 300, 302, 302, 314, 314, 314, 314, 323, 323, 324, 324, 333, 333, 338, 338, 338, 338, 349, 349, 361, 361, 365, 365, 411, 411, 432, 432, 437, 437, 450, 450]}, "dispersion_cm-1": {"(ζ, 0, 0)": {"ζ = 0": [0, 0, 0, 53, 56, 63, 63, 66, 69, 72, 80, 84, 84, 86, 87, 89, 90, "…", 433, 435, 436, 436, 441], "ζ = 1/4*": [36, 38, 43, 50, 58, 59, 64, 67, 69, 73, 73, 75, 80, 81, 83, "…", 425, 434, 436, 436, 439], "ζ = 1/2": [41, 42, 43, 57, 66, 68, 68, 69, 71, 71, 73, 76, 79, 80, 82, "…", 420, 434, 436, 437, 438]}, "(0, ζ, 0)": {"ζ = 0": [0, 0, 0, 53, 57, 63, 63, 66, 69, 72, 80, 82, 84, 86, 87, 89, 90, "…", 433, 435, 436, 441, 454], "ζ = 1/4*": [15, 17, 30, 44, 48, 68, 69, 69, 72, 73, 78, 81, 81, 84, 86, 88, "…", 433, 435, 435, 443, 452], "ζ = 1/2": [30, 30, 33, 33, 58, 58, 70, 70, 76, 76, 77, 77, 81, 81, 85, 85, 89, 89, 94, 94, 98, 98, 104, 104, 111, 111, 114, 114, 122, 122, "…", 372, 372, 394, 394, 433, 433, 435, 435, 448, 448]}, "(0, 0, ζ)": {"ζ = 0": [0, 0, 0, 53, 56, 63, 63, 66, 69, 72, 80, 83, 84, 86, 87, 90, 90, "…", 435, 436, 436, 440, 452], "ζ = 1/4*": [22, 25, 43, 59, 59, 62, 62, 67, 70, 70, 74, 76, 82, 84, 89, "…", 435, 436, 438, 439, 450], "ζ = 1/2": [42, 42, 49, 49, 65, 65, 68, 68, 70, 70, 78, 78, 80, 80, 83, 83, 92, 92, 96, 96, 103, 103, 104, 104, 111, 111, 113, 113, 119, 119, "…", 363, 363, 411, 411, 435, 435, 437, 437, 444, 444]}}, "density_of_states": {"bin_width_cm-1": 25, "percent_of_modes": [0, 2, 6, 9, 8, 6, 11, 6, 3, 8, 6, 7, 9, 6, 4, 1, 2, 4, 0]}, "mean_frequency_cm-1": 215, "mean_frequency_by_element_cm-1": {"Ba": 107, "Y": 203, "F": 247}, "debye_temperature_of_the_mean_frequency_K": 412, "widest_gap_cm-1": 0, "zero_point_energy_meV_per_atom": 39.9, "vibrational_free_energy_meV_per_atom": {"50 K": 39, "100 K": 36, "200 K": 21, "298 K": -5, "600 K": -124, "1000 K": -342}, "vibrational_entropy_J_per_K_mol_atoms": {"50 K": 2.8, "100 K": 9.1, "200 K": 20.6, "298 K": 29.2, "600 K": 45.6, "1000 K": 58.2}, "isochoric_heat_capacity_J_per_K_mol_atoms": {"50 K": 5.6, "100 K": 12.9, "200 K": 20.0, "298 K": 22.5, "600 K": 24.3, "1000 K": 24.7}, "isochoric_specific_heat_at_298_K_J_per_g_K": 0.452, "mean_on_site_force_constant_N_per_m": {"Ba": 113, "Y": 284, "F": 79}, "rms_displacement_along_one_axis_at_298_K_Å": {"Ba": 0.092, "Y": 0.084, "F": 0.124}, "rms_displacement_along_one_axis_at_0_K_Å": {"Ba": 0.037, "Y": 0.037, "F": 0.068}, "rms_displacement_by_axis_at_298_K_Å": {"Ba": {"a": 0.1, "b": 0.089, "c": 0.087}, "Y": {"a": 0.087, "b": 0.082, "c": 0.083}, "F": {"a": 0.135, "b": 0.12, "c": 0.118}}}, "structure": {"cell": {"a": 5.78, "b": 13.051, "c": 8.791, "beta": 90.62}, "sites": [["Ba", "4e", 0.24, 0.0632, 0.3263], ["Ba", "4e", 0.2385, 0.7215, 0.4419], ["Y", "4e", 0.2777, 0.124, 0.7905], ["F", "4e", 0.0185, 0.1041, 0.5965], ["F", "4e", 0.0179, 0.2475, 0.3099], ["F", "4e", 0.2057, 0.5414, 0.2869], ["F", "4e", 0.2131, 0.1415, 0.0358], ["F", "4e", 0.3755, 0.5737, 0.6271], ["F", "4e", 0.491, 0.1049, 0.5807], ["F", "4e", 0.4916, 0.2334, 0.3032]], "relaxed_in": "r²SCAN", "starting_structure": "a calculated one from the Materials Project"}, "ground_state": {"method": "r²SCAN", "program": "dft", "energy_above_hull_meV_per_atom": 18, "magnetic_order": "none"}, "notes_on_the_results": {"notes": ["The zone's boundary is listed only where a wave doubles the cell. The softest mode there has 56% of its kinetic energy on Ba, 26% on F and 18% on Y, and moves the atoms mostly along c.", "The spectrum has no gap wider than 6 cm⁻¹.", "The remaining notes are on the crystal's structure and ground state.", "Learned potentials relaxed some other structures of this formula and put them higher, and DFT didn't calculate them, so one may still be lower."]}, "run_times": {"this_property": ["r²SCAN single point, 271 runs: from 15 s (40 atoms, 32 k-points) to 95 s (80 atoms, 16 k-points) on 16 vCPUs, summing to 3.0 h.", "r²SCAN DFPT permittivity and Born charges with their ground state (40 atoms, 16 k-points, further k-points of its own for the field's response): 28 s on 16 vCPUs (AMD EPYC).", "phonopy, phonon spectrum and thermal properties from given force constants (40 atoms): 30 s on 4 vCPUs (Intel Xeon).", "phonopy, phonon density of states from given force constants (40 atoms): 4 s on 4 vCPUs (Intel Xeon).", "phonopy, phonon dispersion from given force constants (40 atoms): 2 s on 4 vCPUs (Intel Xeon).", "Together these used 48 vCPU-hours."]}}